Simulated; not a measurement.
{"formula": "Lu2W3O12", "space_group": "C2/c", "property": "refractive index and optical absorption", "method": {"name": "r²SCAN by independent particles, moved to HSE06's gap, without excitons, local fields, phonons or spin–orbit coupling", "program": "dft", "known_error": "In our tests on 54 crystals with direct gaps over 1.2 eV, it missed the refractive index measured below the gap by 3% on average, while Abbe numbers were about a quarter too high, and absorption near the edge was often only half the measured."}, "notes": ["If p, d or f levels of W form a band edge, spin–orbit coupling mixes them, which can brighten a weak or forbidden transition, though not one that parity forbids.", "r²SCAN puts lutetium's filled 4f level too high, so it may form the valence top here or mix into it, where a real crystal's doesn't.", "The onsets share the error of HSE06's gap. In our tests on 35 oxides of early transition metals to which it gave over 4 eV, HSE06's gap was always wider than the measured one, mostly an edge of absorption, by 1.0 eV on average.", "The remaining notes are on the crystal's structure and ground state.", "In a wide-gap oxide of Ti, V, Nb, Ta, Mo or W, the gap in r²SCAN is typically 0 to 15% below the measured edge of absorption, by our tests."], "structure": {"cell": {"a": 7.497, "b": 11.179, "c": 11.154, "beta": 109.21}, "sites": [["Lu", "8f", 0.1661, 0.1234, 0.0919], ["W", "4e", 0, 0.8699, 0.25], ["W", "8f", 0.1478, 0.3902, 0.5548], ["O", "8f", 0.0517, 0.2806, 0.4399], ["O", "8f", 0.0636, 0.4618, 0.9217], ["O", "8f", 0.1307, 0.0483, 0.4575], ["O", "8f", 0.1304, 0.2073, 0.8954], ["O", "8f", 0.1726, 0.0379, 0.7216], ["O", "8f", 0.2243, 0.3147, 0.7048]], "relaxed_in": "r²SCAN", "starting_structure": "a calculated one from the Materials Project"}, "values": {"refractive_index_at_long_wavelengths": 2.06, "electronic_permittivity": 4.26, "refractive_index_at_589_nm": 2.11, "refractive_index_at_589_nm_by_polarisation": {"along b": 2.07, "at 34° from a": 2.11, "at 54° from c": 2.15}, "birefringence_at_long_wavelengths": 0.072, "birefringence_at_589_nm": 0.077, "abbe_number": 34, "onset_of_direct_absorption_at_1_per_μm_eV": 5.39, "onset_above_band_gap_eV": 0.15, "onset_of_direct_absorption_at_10_per_μm_eV": 5.58, "direct_absorption_at_589_nm_per_μm": 0, "efficiency_of_an_ideal_solar_cell_0.5_μm_thick_by_direct_absorption_percent": 0.0}, "ground_state": {"method": "r²SCAN", "program": "dft", "energy_above_hull_meV_per_atom": 0, "magnetic_order": "none"}, "notes_on_the_results": {"notes": ["Every transition is moved up by 1.09 eV, which makes the least direct gap 5.30 eV, as in HSE06. The band gap in HSE06 is 5.24 eV, and without phonons nothing is absorbed between the two.", "The transition across r²SCAN's least direct gap, at Γ, is forbidden or nearly so: its Kane energy 2|p|²/m is under 0.01 eV. The first transition at that point whose mean Kane energy is 1 eV or more lies 0.95 eV higher.", "The polarisations' onsets lie close together: their spread, from where one reaches 1 per μm to where all do, is 0.04 eV.", "Up to 12 eV, the mean ε₂, smoothed by 0.1 eV, has peaks of 5.6 at 6.8 eV and 5.3 at 10.1 eV."]}, "run_times": {"this_property": ["HSE06 single point with band energies (34 atoms, 12 k-points, bands at 6 k-points): 33 s on 16 vCPUs (AMD EPYC).", "r²SCAN single point with independent-particle optics (34 atoms, 45 k-points, 311 bands, k·p interpolation between the k-points): 1.7 min on 16 vCPUs (AMD EPYC).", "r²SCAN single point with independent-particle optics (34 atoms, 45 k-points, 1 k-point for the optics, 107 empty bands): 29 s on 16 vCPUs (AMD EPYC).", "Together these used 43 vCPU-minutes."]}}